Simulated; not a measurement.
{"formula": "TiW2", "space_group": "Fmmm", "property": "magnetic ground state among collinear orders", "method": {"name": "r²SCAN", "program": "dft", "known_error": "On metals with no moment on V to Ni or in an f shell in our tests, it told rightly whether a magnet has a net moment or is an antiferromagnet in 4 of 7, gave moments to 7 of 18 that have no magnetic order, and made weak magnets' moments several times too large. Its competing phases and elements may have used any of our builds. Put on one zero, their energies agreed within 0.13 meV per atom in nine of ten, but about one magnetic run in fifty ended in another state."}, "notes": ["The moments are spins alone, and a site's is that within a sphere whose radius is about 0.4 of its atom's shortest bond.", "The values with spin–orbit coupling rest on a further run, with no atom moved and the spins started along c. All the others leave it out."], "caution": "Some of these results are doubtful; see the notes after them.", "structure": {"cell": {"a": 3.165, "b": 4.496, "c": 13.486}, "sites": [["Ti", "4a", 0, 0, 0], ["W", "8i", 0, 0, 0.332]], "relaxed_in": "r²SCAN", "starting_structure": "a calculated one, made by putting other elements into a structure from the Materials Project or the Crystallography Open Database and relaxing it with the learned potential PET-OMat"}, "values": {"magnetic_order": "antiferromagnetic", "kind_of_order_is_decided_in_this_method": false, "net_moment_μB_per_formula_unit": 0.0, "site_moments_μB": {"Ti": [0.24, -0.24]}, "with_spin_orbit": {"sizes_of_spin_moments_μB": {"Ti": 0.24}}, "without_it_on_the_same_k_points": {"sizes_of_spin_moments_μB": {"Ti": 0.23}}, "list_of_orders": [{"order": "the ground state's order (spins opposed in half of the Ti–Ti pairs at 2.76 Å)", "energy_meV_per_magnetic_atom": -2.6}, {"order": "no moments", "energy_meV_per_magnetic_atom": 0}]}, "ground_state": {"method": "r²SCAN", "program": "dft", "energy_above_hull_meV_per_atom": 64}, "notes_on_the_results": {"notes": ["By their coarse meshes of k-points, the list's energies can be several meV off.", "Another structure of this formula, one built by analogy with a form of Ti₂W₃Mo, in space group P-3m1, lies 54 meV per atom below the crystal.", "The magnetic order is undecided, since the lowest states are too close to rank with confidence. The values are for one of them. Spins are opposed in half of the Ti–Ti pairs at 2.75 Å and in all at 3.17 Å. The spins form alternating (111) layers, 2.5 Å apart. Only some starts reach its moments, and DFT often gives such a metal moments that the real one lacks, so this one's may not be real.", "This is the lowest state found from eight collinear starts. The list's distances and energies, per Ti, are from rougher runs with fewer k-points, on the structure relaxed from parallel spins. With the two compared states relaxed and with the full k-points, this state lies 4.0 meV per Ti below the state without moments.", "In its magnetic order, a distortion strains the crystal by up to 0.4%, which is averaged out in the structure that is given."]}}